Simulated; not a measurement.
{"fragment": "Al", "formula": "Al", "covered_by": "Al*, 16 in the cell, or 14.3 a nm²", "face": "Mo(110)", "about": "Part of a network of reactions for the thermal atomic layer deposition of Mo on itself. The slab was cut from the crystal at rev-vdW-DF2's lattice (a = 3.149 Å), and is 6.7 Å thick, with its lowest 50% of atoms held. In rev-vdW-DF2's tests of this slab with Cl, CO and an adatom, a finer k-mesh than the energies' moved an energy of adsorption by up to 0.03 eV (1.5%), a wider cell (where the site was the same) by 0.02 eV (0.8%), and more held layers by 0.02 eV (0.9%), where the percentages are of those energies' mean size. ", "method": "Plane-wave PAW DFT in our DFT code. rev-vdW-DF2 made the structures and vibrations, from starts that learned potentials proposed, and r²SCAN+rVV10, optB88-vdW and RPBE are single points on those structures. optB88-vdW is close kin to rev-vdW-DF2, so their agreement shows little. RPBE has no dispersion, so it binds large fragments too weakly, to the slab and to each other. A star marks what is adsorbed. Energies are electronic, with no zero-point energy unless they say so. PET-MAD ran with D3 dispersion. The slab is Mo64, with its lowest 32 atoms held, in a cell of 1.12 nm² by 25 Å, with a dipole correction. Its k-mesh is 2×2 shifted for structures and 3×3 for energies, which are extrapolated from a Gaussian smearing of 0.2 eV. Each energy had a search for lower electronic states. rev-vdW-DF2's also tested for a magnet, and the other methods have spin only where it found one. In a bond or a structure the slab's atoms are marked (s) and the layer's (l), and z is from the slab's highest atom under the layer alone. Atoms count as bonded within 1.22 times the sum of their covalent radii plus 0.1 Å, and hollows of different stacking aren't told apart. Wavenumbers are with the slab held still, so by the reduced mass the stretch of a bond to one of its atoms is too low, by up to about half where that atom is much the lighter. The layer is held still too, so the stretch of a heavy atom's bond to one of its light atoms can be several times too low. The layer serves as the surface. Its atoms stay near their places in the lowest arrangement found in which all touch the slab, and none of the slab's moves by over about 1.8 Å. Each energy is taken against that layer alone. Whatever the equation names is added to the whole layer. Whether such a layer would form, or last at a process's temperature, isn't tested here.", "the_layer_alone_in_rev-vdW-DF2": {"copies_by_their_bonds": {"Al to 3 Mo": 16}, "contacts_of_bonding_length_between_copies": {"Al–Al": 48}}, "known_errors": ["Against 9 binding energies of H, O and small molecules on Ru, Rh and Ir, derived from measurements, the mean absolute error was 0.33 eV (29% of the mean size) in rev-vdW-DF2, 0.49 (43%) in r²SCAN+rVV10, 0.33 (29%) in optB88-vdW and 0.29 (25%) in RPBE. In rev-vdW-DF2, all of them were too strong. RPBE's error is mostly that of NH₃ and two alkanes, which it binds too weakly or not at all. In rev-vdW-DF2, 7 differences between them of over 0.2 eV (0.61 on average) were 25% off, and 100% had the right sign. So rev-vdW-DF2 missed our pass mark (0.2 eV and 25%, with differences under 50% off and 85% right in sign). Trends between faces are barely tested. No measured case had a halogen, a precursor or a large ligand, or was on Mo or a compound.", "That check is of clean faces. Among spectators only two values were checked, water's binding among O on Ru and CO's barrier to burning among O on Rh (with 0.44 of a layer, against the measured 0.5), and the mean absolute error was 0.18 eV (20% of the mean size) in rev-vdW-DF2, 0.33 (37%) in r²SCAN+rVV10, 0.18 (21%) in optB88-vdW and 0.27 (30%) in RPBE. These are too few for a pass.", "A lower arrangement may exist. A fragment that is no step's reactant has seldom had such a start.", "Of 161 random states and tops on covered faces, a search twice as long from another seed found one lower by over 0.1 eV for 29 (18%), by 1.12 eV at most, and only a higher one for 25. It found one for 1 of the 2 that had none.", "In 14 random cases with no spin in the narrower cells, VASP's r²SCAN+rVV10 gave the saddles' heights over their two ends within 0.008 eV of this program's on average (1.0% of their mean size), and 0.04 eV at worst."], "search": "The learned potential PET-MAD relaxed 32 starts. Another learned potential relaxed the lowest again, with more starts. DFT relaxed 1 of the proposed structures.", "reaction": "Al(solid) → Al*", "its_energy_eV": {"covered": {"rev-vdW-DF2": -0.01, "r²SCAN+rVV10": -0.06, "optB88-vdW": -0.06, "RPBE": 0.05, "range": "0.11 eV, of values near zero (0.05 eV without RPBE)", "signs": "differ, but only by RPBE's"}, "clean": {"rev-vdW-DF2": -0.53, "r²SCAN+rVV10": -0.48, "optB88-vdW": -0.6, "RPBE": -0.36}}, "rise_from_the_clean_face_eV": {"rev-vdW-DF2": 0.52, "r²SCAN+rVV10": 0.42, "optB88-vdW": 0.54, "RPBE": 0.41, "range": "0.13 eV, 28% of their mean size (0.12 eV without RPBE)", "signs": "agree"}, "in_rev-vdW-DF2": {"bonded": "Al to 4 Al", "bonded_on_the_clean_face": "Al to 4 Mo", "bonds_to_the_slab_Å": {"Al1–Al(l)": [2.59, 2.59, 2.67, 2.71]}, "bader_charge_e": 0.1, "work_function_eV": {"the_layer_alone": 4.59, "with_it": 4.47}, "wavenumbers_cm-1": "177 216 223", "structure_Å": "Al1 0.00 0.00 4.04; Al(l) 1.10 1.53 2.26; Al(l) -1.69 1.20 2.35; Al(l) -1.08 -1.54 2.26; Al(l) 1.65 -1.17 2.24"}, "run_times": ["a search for a fragment's layers with the learned potential PET-MAD (82 atoms): 610 s on 16 vCPUs (AMD EPYC).", "anneals by molecular dynamics, and relaxations with a learned potential, and not DFT (80 atoms): 119 s on one shared H100.", "relaxations with a learned potential, and not DFT, 2 runs (80 to 81 atoms): 1 to 4 s each on one shared H100.", "rev-vdW-DF2 relaxation of a slab in our DFT code, 4 runs (80 to 81 atoms): 33 to 119 s each on 16 vCPUs (AMD EPYC, Intel Xeon).", "rev-vdW-DF2 single point on a slab in our DFT code, with a search for lower electronic states, 4 runs (80 to 81 atoms): 21 to 662 s each on 16 vCPUs (AMD EPYC, Intel Xeon).", "a search for a fragment's poses with the learned potential PET-MAD (81 atoms): 46 s on 16 vCPUs (Intel Xeon).", "r²SCAN+rVV10 single point on a slab in our DFT code, with a search for lower electronic states, 2 runs (80 to 81 atoms): 163 to 193 s each on 16 vCPUs (AMD EPYC).", "optB88-vdW single point on a slab in our DFT code, with a search for lower electronic states, 2 runs (80 to 81 atoms): 53 to 54 s each on 16 vCPUs (AMD EPYC).", "RPBE single point on a slab in our DFT code, with a search for lower electronic states, 2 runs (80 to 81 atoms): 40 to 50 s each on 16 vCPUs (AMD EPYC).", "rev-vdW-DF2 force constants of an adsorbate by finite differences in our DFT code (81 atoms): 91 s on 16 vCPUs (AMD EPYC)."]}